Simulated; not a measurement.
{"formula": "Ti4Sb2P", "space_group": "Pbam", "property": "electric field gradients and quadrupole couplings", "method": {"name": "r²SCAN", "program": "dft", "known_error": "In our tests on 74 crystals, 83 quadrupole couplings of various elements lay typically 10% from the measured ones, and within 25% four times in five, though small ones can be far off."}, "notes": ["The gradients are for atoms at rest. Vzz is the tensor's principal value of largest size. A coupling is the size of eQVzz/h, for the isotope's tabulated quadrupole moment Q (Stone, IAEA, INDC(NDS)-0833, 2021). A site's number counts its element's sites in the structure's order.", "Spin–orbit coupling is left out, which can move the gradients at and beside Sb. In our tests it moved some heavy elements' by next to nothing, and Bi's in Bi₂Se₃ by over half."], "caution": "Some of these results are doubtful; see the notes after them.", "structure": {"cell": {"a": 7.123, "b": 10.294, "c": 3.638}, "sites": [["Ti", "4g", 0.1958, 0.0751, 0], ["Ti", "4h", 0.1373, 0.7922, 0.5], ["Sb", "4g", 0.0765, 0.3455, 0], ["P", "2b", 0, 0, 0.5]], "relaxed_in": "r²SCAN", "starting_structure": "a calculated one from the Alexandria database"}, "values": {"sites": {"Ti1": {"Vzz_1e21_V_per_m2": 3.39, "asymmetry": 0.38, "isotope": "49Ti", "quadrupole_coupling_size_MHz": 20.2, "highest_NQR_line_MHz": 4.27}, "Ti2": {"Vzz_1e21_V_per_m2": -3.91, "asymmetry": 0.21, "isotope": "49Ti", "quadrupole_coupling_size_MHz": 23.3, "highest_NQR_line_MHz": 4.98}, "Sb": {"Vzz_1e21_V_per_m2": 8.64, "asymmetry": 0.91, "Vzz_axis": "towards a neighbouring Ti", "isotope": "121Sb", "quadrupole_coupling_size_MHz": 113, "highest_NQR_line_MHz": 30.4}, "P": {"Vzz_1e21_V_per_m2": -1.58, "asymmetry": 0.58}}}, "ground_state": {"method": "r²SCAN", "program": "dft", "energy_above_hull_meV_per_atom": 99, "magnetic_order": "none"}, "notes_on_the_results": {"notes": ["By Löwdin's projections, Sb's p orbital along the axis of Vzz holds 1.23 electrons, and the two across it 1.29 each on average. These counts move charge from anions to cations, so they compare only between sites with like neighbours, and to about 0.03 electron. In our tests an imbalance of under 0.2 electron followed the gradient poorly.", "At Ti1, Ti2 and P, a coarser mesh of k-points may change the gradient by up to a quarter, or by 0.04 × 10²¹ V/m² where it is small.", "Where the asymmetry is near 1, Vzz's sign and axis say little."]}, "run_times": {"this_property": ["r²SCAN single point with electric field gradients, 2 runs (14 atoms): 19 s (336 k-points) and 38 s (700 k-points) on 16 vCPUs (Intel Xeon).", "r²SCAN single point (14 atoms, 336 k-points): 15 s on 16 vCPUs (Intel Xeon).", "Together these used 19 vCPU-minutes."]}}